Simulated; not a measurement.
{"formula": "TiTaRh", "space_group": "C2/m", "property": "electric field gradients and quadrupole couplings", "method": {"name": "r²SCAN", "program": "dft", "known_error": "In our tests on 74 crystals, 83 quadrupole couplings of various elements lay typically 10% from the measured ones, and within 25% four times in five, though small ones can be far off."}, "notes": ["The gradients are for atoms at rest. Vzz is the tensor's principal value of largest size. A coupling is the size of eQVzz/h, for the isotope's tabulated quadrupole moment Q (Stone, IAEA, INDC(NDS)-0833, 2021). A site's number counts its element's sites in the structure's order.", "Spin–orbit coupling is left out, which can move the gradients at and beside Ta. In our tests it moved some heavy elements' by next to nothing, and Bi's in Bi₂Se₃ by over half."], "caution": "Some of these results are doubtful; see the notes after them.", "structure": {"cell": {"a": 10.267, "b": 3.148, "c": 6.234, "beta": 107.72}, "sites": [["Ti", "4i", 0.3402, 0, 0.1667], ["Ta", "4i", 0.3366, 0, 0.671], ["Rh", "2a", 0, 0, 0], ["Rh", "2c", 0, 0, 0.5]], "relaxed_in": "r²SCAN", "starting_structure": "a calculated one from the Alexandria database"}, "values": {"sites": {"Ti": {"Vzz_1e21_V_per_m2": 1.22, "asymmetry": 0.13, "Vzz_axis": "at 64° to its shortest bond (to Rh)", "isotope": "49Ti", "quadrupole_coupling_size_MHz": 7.28, "highest_NQR_line_MHz": 1.56}, "Ta": {"Vzz_1e21_V_per_m2": 9.38, "asymmetry": 0.03, "isotope": "181Ta", "quadrupole_coupling_size_MHz": 719, "highest_NQR_line_MHz": 154}, "Rh1": {"Vzz_1e21_V_per_m2": -8.8, "asymmetry": 0.01}, "Rh2": {"Vzz_1e21_V_per_m2": -7.58, "asymmetry": 0.18}}}, "ground_state": {"method": "r²SCAN", "program": "dft", "energy_above_hull_meV_per_atom": 67, "magnetic_order": "none"}, "notes_on_the_results": {"notes": ["At Ta, Rh1 and Rh2, a coarser mesh of k-points may change the gradient by up to a quarter, or by 0.04 × 10²¹ V/m² where it is small."]}, "run_times": {"this_property": ["r²SCAN single point with electric field gradients, 2 runs (6 atoms): 12 s (1,920 k-points) and 26 s (4,320 k-points) on 16 vCPUs (AMD EPYC)."]}}